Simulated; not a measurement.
{"material": "amorphous SiO₂/largely crystalline HfO₂ with an oxide layer of 50% In and 50% Na", "family": "dipole layers between amorphous silica and largely crystalline hafnia", "design": {"dopant": "Na", "codopant": "In", "share": 50}, "added_cations_1e14_per_cm2": {"In": 3.63, "Na": 3.63}, "method": "Learned potentials made this structure. NEP89 quenched the two films, and PET-MAD relaxed them, and then, with every mass set to 25 u, melted the middle of the stack at 5000 K, held it at 3200 K for 4.5 ps, cooled it to 1400 K in 9 ps and then to 100 K, and relaxed it. r²SCAN at 500 eV (PAW, Γ point, dipole correction) then relaxed it for up to 12 steps, towards 0.12 eV/Å. Atoms tagged 0 stayed where the potentials put them, and those tagged 2 moved as one body. The undoped stacks' and crystalline oxides' values were calculated beforehand in the DFT code, with the same PAW files. A threshold shift is the vacuum step of a blank, which is the same stack with a layer of HfO₂, less this stack's.", "check_against_measurements": "This method missed its check: for six elements, differences between mean shifts were 0.32 V off, where 0.25 was allowed and predicting no change gives 0.44. That supports a large change's direction, and not its size. The other quantities are unchecked. No measured shift was compared for In. No measured shift was compared for Na.", "limits": "There is no silicon channel, gate metal or fixed charge, and the layer was put at the interface by hand. The potentials have no explicit long-range electrostatics. PET-MAD's energies favour large dipoles more than r²SCAN's do, so it probably exaggerates differences between layers. The slab's free faces can set its gap. The melt's height is fixed by an assumed volume for each oxide, which the added thickness mostly repeats.", "note": "This is one small glass. Its step scatters from glass to glass by 0.6 to 1.2 V, depending on the layer, so only the mean of many is a prediction. A state's shares are as the DFT code divides it among the atoms, and another division would give other shares.", "zero_of_the_shifts": "The blank only adds HfO₂ to HfO₂, which should shift nothing, yet its vacuum step lies 0.26 ± 0.05 V from that of the stack with no layer, for an unknown cause. So the zero of these shifts is unsure by about that much, and those from the blank were mostly more negative than the measured ones.", "threshold_shift_of_all_cells_V": {"mean": -0.918, "standard_error": 0.085, "cells": 128, "mean_from_the_stack_with_no_layer": -0.653}, "r2SCAN": {"vacuum_step_hafnia_less_silica_eV": 0.229, "slab_gap_eV": 3.604, "highest_filled_state_shares": {"O": 0.95, "Si": 0.0, "Hf": 0.05, "In": 0.0, "Na": 0.0}, "lowest_empty_state_shares": {"O": 0.58, "Si": 0.06, "Hf": 0.08, "In": 0.18, "Na": 0.11}, "threshold_shift_V": -1.749, "largest_force_left_eV_per_angstrom": 0.094, "dopants": {"In": {"effective_coordination_number": 5.35, "oxygen_bond_angstrom": 2.159, "share_of_its_oxygens_on_Si": 0.05, "share_of_its_oxygens_on_Hf": 0.95}, "Na": {"effective_coordination_number": 3.58, "oxygen_bond_angstrom": 2.341, "share_of_its_oxygens_on_Si": 0.31, "share_of_its_oxygens_on_Hf": 0.69}}, "Si_O_Si_bridges": 47, "oxygens_on_one_Si": 2, "O_O_bonds": 0}, "structure_from_the_learned_potentials": {"cell_angstrom": [10.5, 10.5, 29.0], "elements": "O Si O Si O O O Si O O Si Si O O Si Si O Si O Si O O O O O O Si O O Si Si O Si O O O O O O O O O Si O Si Si Si Si O O O O O O O O Si Si O O O O Si Si O O Si O O O O Si O O Hf O Hf O O O O O O O Hf Hf O Hf O O O O O O O O O O O Hf O Hf O O O Hf Hf O Hf O Hf O O O O Hf O O O O O Hf Hf Hf O Hf O Hf O O O O O Hf Hf O Hf Hf Hf O Hf O Hf O O O O In Na O Na Na Na In O O In In O O", "tags": "1001101011100111000101100011100111001000000110010111100010001011001111101211211111111112221221112222222121112221222121212221111122212112222111221111111111111111", "positions_angstrom": [[6.032, 0.992, 12.448], [8.084, 5.656, 6.794], [2.458, 1.23, 7.99], [0.669, 1.675, 12.017], [4.027, 6.062, 10.11], [4.621, 7.228, 5.699], [2.562, 3.12, 10.033], [8.967, 0.831, 7.378], [3.956, 7.269, 12.407], [5.724, 8.016, 10.504], [2.994, 3.376, 11.569], [7.81, 8.662, 6.996], [7.625, 8.585, 8.629], [8.485, 6.758, 10.962], [3.078, 6.343, 11.402], [6.557, 9.136, 9.701], [8.011, 5.58, 8.422], [2.859, 3.557, 5.961], [8.404, 7.239, 6.467], [7.999, 6.393, 12.511], [5.014, 1.647, 7.437], [8.134, 7.393, 13.714], [9.867, 2.636, 12.057], [6.356, 9.006, 6.364], [0.539, 3.223, 8.159], [4.599, 8.04, 8.162], [5.932, 2.302, 11.499], [9.173, 4.361, 10.311], [6.337, 6.237, 12.356], [5.016, 5.669, 6.113], [3.93, 6.607, 8.589], [7.343, 9.958, 10.853], [1.229, 7.388, 9.404], [2.739, 4.905, 12.057], [9.648, 1.973, 6.43], [4.716, 5.544, 7.691], [0.942, 0.96, 10.582], [10.43, 6.488, 9.146], [6.643, 5.344, 6.029], [5.637, 10.237, 8.952], [2.336, 6.854, 8.346], [2.965, 3.714, 7.573], [6.07, 1.26, 8.584], [7.241, 3.177, 11.861], [5.503, 7.612, 12.06], [10.417, 3.417, 6.64], [4.815, 8.59, 6.633], [9.86, 9.741, 12.853], [9.85, 0.458, 8.673], [9.924, 9.54, 11.218], [8.329, 10.26, 13.222], [2.009, 2.456, 12.476], [1.751, 7.115, 10.928], [3.967, 4.629, 5.366], [7.546, 1.38, 7.937], [0.984, 8.976, 9.238], [6.937, 10.139, 12.41], [3.644, 0.997, 6.848], [3.87, 9.921, 6.418], [9.304, 4.615, 6.409], [4.562, 3.077, 11.909], [1.226, 3.705, 5.658], [9.016, 5.859, 9.684], [8.763, 3.751, 11.741], [8.76, 9.914, 6.591], [3.258, 1.998, 5.602], [0.132, 10.205, 9.89], [5.982, 8.914, 12.912], [5.92, 2.145, 9.909], [8.686, 4.942, 12.841], [0.335, 0.56, 13.142], [2.073, 2.758, 8.525], [8.886, 5.338, 18.98], [3.352, 9.102, 21.812], [9.346, 4.523, 17.195], [8.708, 7.769, 19.967], [1.6, 7.988, 22.098], [1.615, 7.839, 19.973], [4.574, 3.377, 15.52], [3.001, 7.718, 17.826], [1.22, 9.399, 16.378], [10.352, 2.764, 17.773], [4.952, 2.516, 20.031], [2.085, 7.309, 15.18], [3.401, 1.136, 19.476], [3.349, 6.461, 19.348], [5.11, 10.484, 19.736], [10.35, 0.075, 23.2], [8.599, 4.172, 23.626], [5.098, 4.172, 23.634], [10.075, 10.347, 18.435], [8.602, 1.366, 23.575], [1.602, 9.426, 23.624], [5.16, 7.446, 19.832], [9.353, 6.109, 15.923], [1.762, 5.311, 19.916], [10.349, 9.102, 21.811], [8.599, 9.424, 23.626], [5.099, 6.615, 23.577], [3.351, 5.322, 23.202], [10.347, 1.325, 21.616], [3.352, 0.071, 23.203], [1.597, 6.616, 23.569], [8.512, 2.176, 19.892], [1.596, 1.368, 23.573], [10.414, 1.555, 19.424], [0.12, 6.375, 19.446], [10.491, 7.774, 17.933], [6.85, 0.073, 23.203], [3.352, 3.852, 21.812], [8.598, 2.737, 22.1], [0.709, 5.319, 17.625], [6.846, 3.853, 21.813], [3.352, 1.325, 21.62], [5.1, 9.423, 23.63], [0.106, 7.738, 15.606], [6.844, 6.576, 21.621], [1.656, 0.145, 19.759], [6.847, 9.104, 21.81], [1.625, 2.594, 19.998], [10.35, 6.574, 21.616], [8.598, 7.988, 22.1], [6.848, 5.321, 23.204], [3.238, 8.809, 15.922], [7.072, 7.53, 17.92], [8.691, 8.894, 18.155], [5.948, 5.694, 15.74], [1.517, 9.212, 18.402], [1.603, 4.174, 23.626], [3.351, 6.575, 21.619], [5.103, 1.366, 23.579], [8.739, 8.782, 16.151], [8.601, 6.613, 23.57], [5.802, 4.131, 17.001], [7.065, 6.337, 19.535], [10.351, 3.85, 21.811], [5.1, 7.985, 22.101], [1.602, 2.736, 22.099], [10.351, 5.322, 23.199], [3.4, 0.087, 15.019], [6.564, 1.431, 19.443], [5.852, 1.968, 17.547], [5.099, 2.735, 22.103], [6.848, 1.327, 21.619], [6.291, 4.742, 18.86], [2.864, 2.114, 17.732], [5.271, 8.56, 16.167], [7.172, 7.347, 15.656], [7.895, 1.325, 16.554], [7.715, 3.624, 16.493], [5.918, 4.353, 13.862], [3.376, 5.518, 15.698], [1.237, 0.779, 15.204], [5.368, 9.012, 18.25], [7.276, 10.301, 18.352], [3.445, 10.12, 17.802], [4.196, 1.493, 16.241], [1.99, 3.864, 18.314], [10.468, 8.622, 13.788], [3.795, 5.021, 18.006]]}, "structure_after_r2SCAN": {"cell_angstrom": [10.5, 10.5, 29.0], "elements": "O Si O Si O O O Si O O Si Si O O Si Si O Si O Si O O O O O O Si O O Si Si O Si O O O O O O O O O Si O Si Si Si Si O O O O O O O O Si Si O O O O Si Si O O Si O O O O Si O O Hf O Hf O O O O O O O Hf Hf O Hf O O O O O O O O O O O Hf O Hf O O O Hf Hf O Hf O Hf O O O O Hf O O O O O Hf Hf Hf O Hf O Hf O O O O O Hf Hf O Hf Hf Hf O Hf O Hf O O O O In Na O Na Na Na In O O In In O O", "tags": "1001101011100111000101100011100111001000000110010111100010001011001111101211211111111112221221112222222121112221222121212221111122212112222111221111111111111111", "positions_angstrom": [[6.182, 1.066, 12.465], [8.084, 5.656, 6.794], [2.458, 1.23, 7.99], [0.65, 1.692, 12.019], [4.052, 6.06, 10.098], [4.621, 7.228, 5.699], [2.56, 3.127, 10.025], [8.967, 0.831, 7.378], [4.018, 7.28, 12.374], [5.747, 8.04, 10.496], [3.005, 3.383, 11.565], [7.81, 8.662, 6.996], [7.625, 8.585, 8.629], [8.482, 6.794, 10.849], [3.12, 6.354, 11.4], [6.583, 9.161, 9.713], [8.011, 5.58, 8.422], [2.859, 3.557, 5.961], [8.404, 7.239, 6.467], [8.102, 6.506, 12.417], [5.014, 1.647, 7.437], [8.385, 7.649, 13.438], [9.849, 2.66, 12.075], [6.356, 9.006, 6.364], [0.539, 3.223, 8.159], [4.599, 8.04, 8.162], [5.972, 2.341, 11.499], [9.228, 4.368, 10.29], [6.441, 6.343, 12.379], [5.016, 5.669, 6.113], [3.93, 6.607, 8.589], [7.385, 9.983, 10.85], [1.232, 7.388, 9.412], [2.772, 4.914, 12.042], [9.648, 1.973, 6.43], [4.716, 5.544, 7.691], [0.924, 0.992, 10.571], [10.43, 6.488, 9.146], [6.643, 5.344, 6.029], [5.637, 10.237, 8.952], [2.336, 6.854, 8.346], [2.965, 3.714, 7.573], [6.07, 1.26, 8.584], [7.24, 3.301, 11.813], [5.554, 7.668, 12.06], [10.417, 3.417, 6.64], [4.815, 8.59, 6.633], [9.955, 9.702, 12.876], [9.85, 0.458, 8.673], [9.951, 9.543, 11.223], [8.423, 10.274, 13.237], [1.998, 2.48, 12.469], [1.783, 7.113, 10.92], [3.967, 4.629, 5.366], [7.546, 1.38, 7.937], [0.984, 8.976, 9.238], [7.028, 10.176, 12.425], [3.644, 0.997, 6.848], [3.87, 9.921, 6.418], [9.304, 4.615, 6.409], [4.562, 3.045, 11.877], [1.226, 3.705, 5.658], [9.032, 5.85, 9.652], [8.787, 3.808, 11.731], [8.76, 9.914, 6.591], [3.258, 1.998, 5.602], [0.134, 10.21, 9.898], [6.003, 8.989, 12.892], [5.949, 2.144, 9.908], [8.736, 5.038, 12.792], [0.367, 0.586, 13.151], [2.073, 2.758, 8.525], [9.571, 5.608, 18.756], [4.05, 9.385, 21.559], [9.959, 4.765, 16.977], [9.398, 8.046, 19.717], [2.298, 8.271, 21.845], [2.306, 8.116, 19.717], [5.112, 3.628, 15.351], [3.684, 7.976, 17.576], [1.884, 9.642, 16.138], [11.051, 3.064, 17.54], [5.652, 2.806, 19.77], [2.724, 7.551, 14.951], [4.093, 1.443, 19.234], [4.028, 6.739, 19.119], [5.792, 10.771, 19.489], [11.049, 0.358, 22.948], [9.297, 4.456, 23.374], [5.796, 4.455, 23.381], [10.785, 10.624, 18.208], [9.3, 1.65, 23.323], [2.3, 9.71, 23.372], [5.84, 7.73, 19.586], [9.848, 6.378, 15.714], [2.406, 5.59, 19.615], [11.048, 9.386, 21.558], [9.297, 9.708, 23.374], [5.798, 6.898, 23.324], [4.05, 5.605, 22.95], [11.045, 1.608, 21.363], [4.05, 0.355, 22.95], [2.295, 6.899, 23.317], [9.214, 2.459, 19.639], [2.294, 1.651, 23.32], [11.118, 1.832, 19.19], [0.784, 6.665, 19.21], [11.159, 8.058, 17.703], [7.548, 0.356, 22.95], [4.051, 4.136, 21.559], [9.296, 3.02, 21.848], [1.355, 5.629, 17.249], [7.544, 4.136, 21.56], [4.05, 1.609, 21.368], [5.799, 9.706, 23.377], [0.77, 7.902, 15.501], [7.543, 6.859, 21.368], [2.363, 0.43, 19.528], [7.546, 9.387, 21.558], [2.319, 2.89, 19.747], [11.048, 6.858, 21.364], [9.297, 8.271, 21.848], [7.547, 5.604, 22.952], [3.889, 9.057, 15.667], [7.742, 7.821, 17.705], [9.372, 9.201, 17.933], [6.543, 5.922, 15.582], [2.208, 9.506, 18.17], [2.301, 4.457, 23.374], [4.049, 6.859, 21.366], [5.802, 1.649, 23.326], [9.4, 9.055, 15.948], [9.3, 6.897, 23.318], [6.398, 4.368, 16.823], [7.751, 6.616, 19.304], [11.049, 4.134, 21.558], [5.798, 8.268, 21.849], [2.3, 3.02, 21.846], [11.049, 5.605, 22.947], [4.001, 0.333, 14.752], [7.266, 1.719, 19.198], [6.469, 2.194, 17.298], [5.797, 3.018, 21.85], [7.547, 1.61, 21.366], [6.986, 5.022, 18.626], [3.481, 2.378, 17.492], [5.933, 8.851, 15.938], [7.799, 7.57, 15.514], [8.427, 1.503, 16.178], [8.345, 3.839, 16.297], [6.318, 4.53, 13.76], [3.97, 5.798, 15.599], [1.821, 1.012, 14.955], [6.038, 9.304, 18.01], [7.967, 10.602, 18.113], [4.111, 10.401, 17.542], [4.791, 1.716, 16.019], [2.606, 4.148, 18.017], [10.804, 8.614, 13.651], [4.47, 5.262, 17.816]]}, "run_times": ["melt and quench of 2 cells with the learned potential PET-MAD, 64 runs (160 atoms): 1,886 to 6,805 s each on 4 vCPUs (AMD EPYC, Intel Xeon).", "r²SCAN relaxation, 128 runs (160 atoms): 115 to 591 s each on 16 vCPUs (AMD EPYC, Intel Xeon).", "HSE06 single point, 4 runs (160 atoms): 429 to 851 s each on 16 vCPUs (AMD EPYC, Intel Xeon)."]}